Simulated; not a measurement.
{"formula": "LuMn2Ge2", "space_group": "I4/mmm", "property": "magnetic ground state among collinear orders", "method": {"name": "r²SCAN", "program": "dft", "known_error": "On metals of V to Ni other than oxides and halides in our tests, it told rightly whether a magnet has a net moment or is an antiferromagnet in 82 of 96, made strong magnets' net moments 14% too large on average, and gave moments to 13 of 22 that have no magnetic order. Its competing phases and elements may have used one too. Put on one zero, their energies agreed within 0.13 meV per atom in nine of ten, but about one magnetic run in fifty ended in another state."}, "notes": ["The moments are spins alone, and a site's is that within a sphere whose radius is about 0.4 of its atom's shortest bond.", "r²SCAN can give a metal moments that are too large, or that the real one lacks, and can choose the wrong order.", "r²SCAN's large moments on Mn made several metals' volumes over 5% too large in our tests."], "caution": "Some of these results are doubtful; see the notes after them.", "values": {"magnetic_order": "antiferromagnetic", "kind_of_order_is_decided_in_this_method": true, "net_moment_μB_per_formula_unit": 0.0, "site_moments_μB": {"Lu": [0.05, -0.05], "Mn": [3.37, -3.37]}, "list_of_orders": [{"order": "the ground state's order (spins opposed in half of the Mn–Mn pairs at 2.81 Å, half at 3.97 Å and half at 5.46 Å)", "energy_meV_per_magnetic_atom": -41}, {"order": "spins opposed in all of the Mn–Mn pairs at 2.81 Å, none at 3.97 Å and all at 5.46 Å", "energy_meV_per_magnetic_atom": -32}, {"order": "spins opposed in all of the Mn–Mn pairs at 2.81 Å, none at 3.97 Å and none at 5.46 Å", "energy_meV_per_magnetic_atom": -15.2}, {"order": "parallel spins", "energy_meV_per_magnetic_atom": 0}]}, "structure": {"cell": {"a": 3.974, "c": 10.921}, "sites": [["Lu", "2a", 0, 0, 0], ["Mn", "4d", 0, 0.5, 0.25], ["Ge", "4e", 0, 0, 0.3875]], "relaxed_in": "r²SCAN", "starting_structure": "a calculated one from the Materials Project"}, "ground_state": {"method": "r²SCAN", "program": "dft", "energy_above_hull_meV_per_atom": 0}, "notes_on_the_results": {"notes": ["By their coarse meshes of k-points, the list's energies can be several meV off.", "Spins are opposed in half of the Mn–Mn pairs at 2.81 Å and in half at 3.97 Å. The spins form (101) layers 1.9 Å apart, two up and two down.", "This is the lowest state found from 23 collinear starts. The list's distances and energies, per Mn, are from rougher runs with fewer k-points, on one structure close to the final one. With the two compared states relaxed and with the full k-points, this state lies 35 meV per Mn below parallel spins. The list leaves out further states, from −9.0 up.", "In its magnetic order, a distortion strains the crystal by up to 0.9% and shifts atoms by up to 0.02 Å, which is averaged out in the structure that is given."]}}